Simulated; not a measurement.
{"formula": "FeAl2", "space_group": "Cmcm", "property": "electric field gradients and quadrupole couplings", "method": {"name": "r²SCAN", "program": "dft", "known_error": "In our tests on 74 crystals, none a known magnet or with a U, 83 quadrupole couplings lay typically 10% from the measured ones, but small ones can be far off, and in four salts with nearly degenerate d orbitals Fe's Mössbauer splittings were mostly 1.6 to 3 times too large."}, "notes": ["The gradients are for atoms at rest. Vzz is the tensor's principal value of largest size. A coupling is the size of eQVzz/h, for the isotope's tabulated quadrupole moment Q (Stone, IAEA, INDC(NDS)-0833, 2021). A site's number counts its element's sites in the structure's order.", "The gradients are those of the magnetic state, whose order, uneven filling of the orbitals or slight distortion can give a site a gradient or an asymmetry that the structure's symmetry forbids. Where it makes a site's atoms differ, the largest is given. An NQR line leaves out the hyperfine field of that order, which would split it.", "The remaining notes are on the crystal's structure and ground state.", "r²SCAN puts the magnetic metals Cr, Fe and Co too low in energy beside many of their compounds, so one that has been made can seem unstable, most of all where that element is among its competing phases.", "r²SCAN can give a metal moments that are too large, or that the real one lacks, and can choose the wrong order."], "caution": "Some of these results are doubtful; see the notes after them.", "values": {"sites": {"Fe": {"Vzz_1e21_V_per_m2": 3.63, "asymmetry": 0.59}, "Al1": {"Vzz_1e21_V_per_m2": 1.16, "asymmetry": 0.85, "Vzz_axis": "along b", "isotope": "27Al", "quadrupole_coupling_size_MHz": 4.13, "highest_NQR_line_MHz": 1.12}, "Al2": {"Vzz_1e21_V_per_m2": -0.55, "asymmetry": 0.79, "Vzz_axis": "along b", "isotope": "27Al", "quadrupole_coupling_size_MHz": 1.94, "highest_NQR_line_MHz": 0.533}}}, "structure": {"cell": {"a": 3.44, "b": 12.038, "c": 3.838}, "sites": [["Fe", "4c", 0, 0.0948, 0.25], ["Al", "4c", 0, 0.4281, 0.25], ["Al", "4c", 0, 0.7474, 0.25]], "relaxed_in": "r²SCAN", "starting_structure": "a calculated one from the Alexandria database"}, "ground_state": {"method": "r²SCAN", "program": "dft", "energy_above_hull_meV_per_atom": 57, "magnetic_order": "ferromagnetic"}, "notes_on_the_results": {"notes": ["By Löwdin's projections, Al1's p orbital along the axis of Vzz holds 0.72 electrons, and the two across it 0.82 each on average; Al2's p orbital along the axis of Vzz holds 0.85 electrons, and the two across it 0.75 each on average. These counts move charge from anions to cations, so they compare only between sites with like neighbours, and to about 0.03 electron. In our tests an imbalance of under 0.2 electron followed the gradient poorly.", "At Fe, a coarser mesh of k-points may change the gradient by up to a quarter, or by 0.04 × 10²¹ V/m² where it is small.", "Where the asymmetry is near 1, Vzz's sign and axis say little.", "The remaining notes are on the crystal's structure and ground state.", "The crystal lies 57 meV per atom above another structure of this formula, one built by analogy with a form of RuAl₂, in space group I4/mmm."]}, "run_times": {"this_property": ["r²SCAN single point with electric field gradients, 2 runs (6 atoms, spin-polarised): 32 s (2,496 k-points) and 57 s (4,992 k-points) on 16 vCPUs (AMD EPYC).", "r²SCAN single point (6 atoms, 1,120 k-points, spin-polarised): 73 s on 4 vCPUs (AMD EPYC).", "Together these used 29 vCPU-minutes."]}}